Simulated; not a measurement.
{"material": "amorphous P₀.₇Ta₀.₃O₂.₅ on GaN", "family": "amorphous insulators on GaN and silicon carbide", "design": {"channel": "GaN", "host": "P", "guest": "Ta", "share": 0.3, "nitrogen": 0}, "what": "band alignment of amorphous P₀.₇Ta₀.₃O₂.₅ on GaN(0001)", "method": "The line-up is the mean of 10 stacks in r²SCAN, and the insulator's edges are the median of 6 vibrating cells in dielectric-dependent PBE0. All were quenched with the learned potential PET-MAD. The channel's edges are HSE06's, with spin–orbit coupling. The code is our DFT code, but for the channel's lattice and spin–orbit shift and the permittivity, which are VASP's. The interfaces are abrupt, with no interlayer. A stack has a gap if r²SCAN gives it over 0.3 eV at its one k-point. The others are averaged in, and the barriers are unsound if they are the majority. The optical permittivity is from r²SCAN in VASP.", "check_against_measurements": {"summary": "Barriers for holes were compared with 18 photoemission values from three groups, mostly of simple oxides on GaN. A change of insulator within one group's values was 0.63 eV off, against 1.03 eV for predicting no change, but among the metal oxides alone it was hardly better than predicting no change. Barriers for electrons failed the same check (1.6 eV off, no better than no change), and oxynitrides, the interface's own dipole and the other properties are unchecked.", "properties": {"barrier for holes": {"bar": "missed, with an error in a change of 0.63 eV, where 0.5 was allowed and predicting no change gives 1.03", "least_change_taken_as_resolved": "0.65 eV"}}, "failed": {"barrier for electrons": "an error in a change of 1.63 eV, against a bar of 0.50 and 1.60 for predicting no change"}}, "known_limit": "Against 12 measured cases on GaN and SiC, ten of this method's conduction edges were within about 0.8 eV, as often high as low. MgO's was about 3 eV too low, and that of an oxide of Al and Ti 1.5 eV too high. So a change in the barrier for electrons between insulators was no better than predicting none.", "caveats": ["By our own rule, a cell is partly crystallised if its cations' strongest Bragg peak is over half a perfect crystal's. Glassy ones have 0.15 to 0.4 of it, and some lie between.", "The hybrid's gaps of these glasses can miss those of real films by about 2 eV either way. Silica's is 9.9 eV against a measured 8.9 (Afanas'ev and Stesmans, 2000), and MgO's barriers on GaN are 2.3 eV for holes and 0.1 for electrons, against a measured 1.2 and 2.8 (Supardan and colleagues, 2019)."], "percent_of_stacks_with_a_gap": 90.0, "channel_gap_ev": 3.154, "values": {"electron_barrier_ev": 3.193, "hole_barrier_ev": 0.354, "insulator_gap_ev": 6.7, "density_g_cm3": 3.356, "optical_permittivity": 2.504}, "standard_errors_of_sampling": {"electron_barrier_ev": 0.169, "hole_barrier_ev": 0.172, "insulator_gap_ev": 0.151, "density_g_cm3": 0.048, "optical_permittivity": 0.029}, "partly_crystallised_but_counted_with_the_rest": {"stacks": "0 of 10", "cells_of_the_glass": "0 of 6"}, "definitions": "The barrier for holes is the channel's valence edge less the insulator's, and that for electrons is the insulator's conduction edge less the channel's. By our own rule, the glass's valence edge passes over one filled level for every 20 anions, which in oxides usually puts it 0.2 to 0.7 eV under the highest, and with nitrogen can put it further. Its conduction edge passes over up to as many empty levels that are spread over fewer than ten atoms.", "run_times": ["r²SCAN and HSE06 on the channel's crystal in our DFT code (4 atoms): 11 s on 16 vCPUs (Intel Xeon).", "melt, quench and vibrations of the glass with PET-MAD, 6 runs (105 atoms): 1,469 to 3,062 s each on 4 vCPUs (AMD EPYC, Intel Xeon).", "r²SCAN relaxation of the glass in our DFT code, 6 runs (105 atoms): 200 to 850 s each on 16 vCPUs (AMD EPYC, Intel Xeon).", "levels of the glass in our DFT code, once with HSE06 and twice with dielectric-dependent PBE0, 6 runs (105 atoms): 244 to 574 s each on 16 vCPUs (AMD EPYC, Intel Xeon).", "melt and quench of the insulator on the channel with PET-MAD, 10 runs (282 atoms): 712 to 2,205 s each on 16 vCPUs (AMD EPYC, Intel Xeon).", "r²SCAN relaxation of the stack in our DFT code, 10 runs (372 atoms): 565 to 1,370 s each on 16 vCPUs (AMD EPYC, Intel Xeon)."]}